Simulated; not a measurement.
{"formula": "C10H21NO3", "space_group": "P2_1", "property": "electric field gradients and quadrupole couplings", "method": {"name": "r²SCAN+rVV10", "program": "dft", "known_error": "In our tests on 74 crystals, 83 quadrupole couplings of various elements lay typically 10% from the measured ones, and within 25% four times in five, though small ones can be far off."}, "notes": ["The gradients are for atoms at rest. Vzz is the tensor's principal value of largest size. A coupling is the size of eQVzz/h, for the isotope's tabulated quadrupole moment Q (Stone, IAEA, INDC(NDS)-0833, 2021). A site's number counts its element's sites in the structure's order.", "Our tests had no ²H, and no ¹⁴N in a molecule. Where water or a CH₃, NH₃ or NH₄ group turns, a measured coupling is an average, and can be far smaller.", "The remaining notes are on the crystal's structure and ground state.", "In a crystal of molecules, the gap in r²SCAN+rVV10 was typically 35 to 45% narrower than by G₀W₀ in our tests."], "caution": "Some of these results are doubtful; see the notes after them.", "structure": {"cell": {"a": 8.648, "b": 7.829, "c": 8.504, "beta": 115.33}, "sites": [["C", "2a", 0.0005, 0, 0.1781], ["C", "2a", 0.0584, 0.5886, 0.6941], ["C", "2a", 0.0841, 0.0501, 0.4891], ["C", "2a", 0.1138, 0.3433, 0.8907], ["C", "2a", 0.1973, 0.9171, 0.4604], ["C", "2a", 0.2356, 0.5101, 0.7349], ["C", "2a", 0.2566, 0.9004, 0.0358], ["C", "2a", 0.2589, 0.8303, 0.203], ["C", "2a", 0.2851, 0.4102, 0.9048], ["C", "2a", 0.4369, 0.7723, 0.3283], ["H", "2a", 0.0066, 0.5816, 0.9283], ["H", "2a", 0.0318, 1.0032, 0.5773], ["H", "2a", 0.0678, 0.726, 0.7154], ["H", "2a", 0.0705, 0.2384, 0.7966], ["H", "2a", 0.1207, 0.2978, 0.0145], ["H", "2a", 0.1286, 0.9386, 0.9432], ["H", "2a", 0.1587, 0.1651, 0.5449], ["H", "2a", 0.148, 0.7873, 0.4501], ["H", "2a", 0.173, 0.721, 0.1773], ["H", "2a", 0.1905, 0.3214, 0.295], ["H", "2a", 0.2243, 0.4232, 0.6299], ["H", "2a", 0.259, 0.5049, 0.3567], ["H", "2a", 0.3008, 0.8008, -0.0251], ["H", "2a", 0.3308, 0.9177, 0.5545], ["H", "2a", 0.3301, 0.6063, 0.7422], ["H", "2a", 0.3423, 0.0098, 0.0635], ["H", "2a", 0.3421, 0.4946, 1.0181], ["H", "2a", 0.3769, 0.3078, 0.9226], ["H", "2a", 0.4537, 0.1359, 0.4531], ["H", "2a", 0.4946, 0.7109, 0.2498], ["H", "2a", 0.5162, 0.8834, 0.3917], ["O", "2a", 0.1538, 0.4406, 0.2926], ["O", "2a", 0.2757, 0.1179, 0.3008], ["O", "2a", 0.4274, 0.6567, 0.4512], ["N", "2a", 0.1895, 0.9655, 0.2852]], "relaxed_in": "r²SCAN+rVV10", "starting_structure": "a measured one from the Crystallography Open Database"}, "values": {"sites": {"C1": {"Vzz_1e21_V_per_m2": 3.53, "asymmetry": 0.25}, "C2": {"Vzz_1e21_V_per_m2": -1.08, "asymmetry": 0.64}, "C3": {"Vzz_1e21_V_per_m2": -1.1, "asymmetry": 0.92}, "C4": {"Vzz_1e21_V_per_m2": 0.94, "asymmetry": 0.97}, "C5": {"Vzz_1e21_V_per_m2": 3.66, "asymmetry": 0.07}, "C6": {"Vzz_1e21_V_per_m2": 0.79, "asymmetry": 0.78}, "C7": {"Vzz_1e21_V_per_m2": 1.06, "asymmetry": 0.42}, "C8": {"Vzz_1e21_V_per_m2": 3.59, "asymmetry": 0.13}, "C9": {"Vzz_1e21_V_per_m2": 0.53, "asymmetry": 0.66}, "C10": {"Vzz_1e21_V_per_m2": 3.13, "asymmetry": 0.36}, "H1": {"Vzz_1e21_V_per_m2": 2.75, "asymmetry": 0.06, "isotope": "2H", "quadrupole_coupling_size_MHz": 0.19, "highest_NQR_line_MHz": 0.146}, "H2": {"Vzz_1e21_V_per_m2": 2.6, "asymmetry": 0.01, "isotope": "2H", "quadrupole_coupling_size_MHz": 0.18, "highest_NQR_line_MHz": 0.135}, "H3": {"Vzz_1e21_V_per_m2": 2.75, "asymmetry": 0.0, "isotope": "2H", "quadrupole_coupling_size_MHz": 0.19, "highest_NQR_line_MHz": 0.143}, "H4": {"Vzz_1e21_V_per_m2": 2.7, "asymmetry": 0.03, "isotope": "2H", "quadrupole_coupling_size_MHz": 0.187, "highest_NQR_line_MHz": 0.141}, "H5": {"Vzz_1e21_V_per_m2": 2.76, "asymmetry": 0.01, "isotope": "2H", "quadrupole_coupling_size_MHz": 0.191, "highest_NQR_line_MHz": 0.144}, "H6": {"Vzz_1e21_V_per_m2": 2.67, "asymmetry": 0.03, "isotope": "2H", "quadrupole_coupling_size_MHz": 0.185, "highest_NQR_line_MHz": 0.14}, "H7": {"Vzz_1e21_V_per_m2": 2.8, "asymmetry": 0.04, "isotope": "2H", "quadrupole_coupling_size_MHz": 0.193, "highest_NQR_line_MHz": 0.147}, "H8": {"Vzz_1e21_V_per_m2": 2.71, "asymmetry": 0.07, "isotope": "2H", "quadrupole_coupling_size_MHz": 0.187, "highest_NQR_line_MHz": 0.144}, "H9": {"Vzz_1e21_V_per_m2": 2.59, "asymmetry": 0.05, "isotope": "2H", "quadrupole_coupling_size_MHz": 0.179, "highest_NQR_line_MHz": 0.137}, "H10": {"Vzz_1e21_V_per_m2": 3.31, "asymmetry": 0.14, "isotope": "2H", "quadrupole_coupling_size_MHz": 0.229, "highest_NQR_line_MHz": 0.18}, "H11": {"Vzz_1e21_V_per_m2": 2.73, "asymmetry": 0.02, "isotope": "2H", "quadrupole_coupling_size_MHz": 0.188, "highest_NQR_line_MHz": 0.142}, "H12": {"Vzz_1e21_V_per_m2": 3.54, "asymmetry": 0.13, "isotope": "2H", "quadrupole_coupling_size_MHz": 0.244, "highest_NQR_line_MHz": 0.191}, "H13": {"Vzz_1e21_V_per_m2": 2.83, "asymmetry": 0.03, "isotope": "2H", "quadrupole_coupling_size_MHz": 0.196, "highest_NQR_line_MHz": 0.148}, "H14": {"Vzz_1e21_V_per_m2": 2.77, "asymmetry": 0.07, "isotope": "2H", "quadrupole_coupling_size_MHz": 0.191, "highest_NQR_line_MHz": 0.147}, "H15": {"Vzz_1e21_V_per_m2": 2.77, "asymmetry": 0.02, "isotope": "2H", "quadrupole_coupling_size_MHz": 0.191, "highest_NQR_line_MHz": 0.144}, "H16": {"Vzz_1e21_V_per_m2": 2.82, "asymmetry": 0.03, "isotope": "2H", "quadrupole_coupling_size_MHz": 0.195, "highest_NQR_line_MHz": 0.148}, "H17": {"Vzz_1e21_V_per_m2": 2.74, "asymmetry": 0.0, "isotope": "2H", "quadrupole_coupling_size_MHz": 0.189, "highest_NQR_line_MHz": 0.142}, "H18": {"Vzz_1e21_V_per_m2": 2.82, "asymmetry": 0.0, "isotope": "2H", "quadrupole_coupling_size_MHz": 0.195, "highest_NQR_line_MHz": 0.146}, "H19": {"Vzz_1e21_V_per_m2": 2.14, "asymmetry": 0.2, "isotope": "2H", "quadrupole_coupling_size_MHz": 0.148, "highest_NQR_line_MHz": 0.118}, "H20": {"Vzz_1e21_V_per_m2": 2.62, "asymmetry": 0.07, "isotope": "2H", "quadrupole_coupling_size_MHz": 0.181, "highest_NQR_line_MHz": 0.139}, "H21": {"Vzz_1e21_V_per_m2": 2.63, "asymmetry": 0.06, "isotope": "2H", "quadrupole_coupling_size_MHz": 0.181, "highest_NQR_line_MHz": 0.139}, "O1": {"Vzz_1e21_V_per_m2": -13.2, "asymmetry": 0.82, "isotope": "17O", "quadrupole_coupling_size_MHz": 8.2, "highest_NQR_line_MHz": 2.23}, "O2": {"Vzz_1e21_V_per_m2": 28.8, "asymmetry": 0.11, "isotope": "17O", "quadrupole_coupling_size_MHz": 17.8, "highest_NQR_line_MHz": 5.33}, "O3": {"Vzz_1e21_V_per_m2": 16.0, "asymmetry": 0.92, "isotope": "17O", "quadrupole_coupling_size_MHz": 9.89, "highest_NQR_line_MHz": 2.65}, "N": {"Vzz_1e21_V_per_m2": 4.04, "asymmetry": 0.07, "Vzz_axis": "towards a neighbouring O", "isotope": "14N", "quadrupole_coupling_size_MHz": 2.0, "highest_NQR_line_MHz": 1.53}}}, "ground_state": {"method": "r²SCAN+rVV10", "program": "dft", "energy_above_hull_meV_per_atom": 155, "magnetic_order": "none"}, "notes_on_the_results": {"notes": ["Among the atoms of N, Vzz lies along 2 different directions.", "By Löwdin's projections, N's p orbital along the axis of Vzz holds 1.03 electrons, and the two across it 1.23 each on average. These counts move charge from anions to cations, so they compare only between sites with like neighbours, and to about 0.03 electron. In our tests an imbalance of under 0.2 electron followed the gradient poorly.", "Where the asymmetry is near 1, Vzz's sign and axis say little.", "The remaining notes are on the crystal's structure and ground state.", "Its volume ends 8% smaller than in the measured structure from which it began. The calculation leaves out thermal and zero-point expansion."]}, "run_times": {"this_property": ["r²SCAN+rVV10 single point with electric field gradients (70 atoms, 72 k-points): 24 s on 16 vCPUs (AMD EPYC).", "r²SCAN+rVV10 single point (70 atoms, 72 k-points): 49 s on 16 vCPUs (AMD EPYC).", "Together these used 19 vCPU-minutes."]}}